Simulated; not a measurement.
{"fragment": "Rh(CH2CHCH2)2", "formula": "RhC6H10", "covered_by": "CO*, 9 in the cell, or 5.7 a nm²", "face": "Rh(111)", "about": "Part of a network of reactions for the thermal atomic layer deposition of Rh on itself. The slab was cut from the crystal at rev-vdW-DF2's lattice (a = 3.811 Å), and is 6.6 Å thick, with its lowest 50% of atoms held. In rev-vdW-DF2's tests of this slab with Cl, CO and an adatom, a finer k-mesh than the energies' moved an energy of adsorption by up to 0.01 eV (0.6%), a wider cell (where the site was the same) by 0.04 eV (2.1%), and more held layers by 0.06 eV (3.0%), where the percentages are of those energies' mean size. The clean slab has no moment in rev-vdW-DF2, but r²SCAN+rVV10 has a magnetic state that is 3 meV an atom lower, which isn't used.", "method": "Plane-wave PAW DFT in our DFT code. rev-vdW-DF2 made the structures and vibrations, from starts that learned potentials proposed, and r²SCAN+rVV10, optB88-vdW and RPBE are single points on those structures. optB88-vdW is close kin to rev-vdW-DF2, so their agreement shows little. RPBE has no dispersion, so it binds large fragments too weakly, to the slab and to each other. A star marks what is adsorbed. Energies are electronic, with no zero-point energy unless they say so. PET-MAD ran with D3 dispersion. The slab is Rh100, with its lowest 50 atoms held, in a cell of 1.57 nm² by 25 Å, with a dipole correction. Its k-mesh is 2×2 shifted for structures and 3×3 for energies, which are extrapolated from a Gaussian smearing of 0.2 eV. Each energy had a search for lower electronic states. rev-vdW-DF2's also tested for a magnet, and the other methods have spin only where it found one. In a bond or a structure the slab's atoms are marked (s) and the layer's (l), and z is from the slab's highest atom under the layer alone. Atoms count as bonded within 1.22 times the sum of their covalent radii plus 0.1 Å, and hollows of different stacking aren't told apart. Wavenumbers are with the slab held still, so by the reduced mass the stretch of a bond to one of its atoms is too low, by up to about half where that atom is much the lighter. The layer is held still too, so the stretch of a heavy atom's bond to one of its light atoms can be several times too low. The layer's copies are spectators, and whatever the equation names is added to them. Every structure has that same count, which stay whole on the slab but are arranged anew, and its energy is taken against the layer alone, as its own search arranged it, which needn't be the lowest way. What is added can squeeze the spectators into the rest of a small cell, which can cost more than on a wide face at this coverage. Only a metal atom that is added, bare or in a complex, may bond to spectators, and not if one of its ligands is their like. Any other bond to one counts as another species, and so as another step. Whether such a layer would form, or last at a process's temperature, isn't tested here.", "the_layer_alone_in_rev-vdW-DF2": {"copies_by_their_bonds": {"C to 3 Rh": 9}}, "known_errors": ["Against 9 binding energies of H, O and small molecules on Ru, Rh and Ir, derived from measurements, the mean absolute error was 0.33 eV (29% of the mean size) in rev-vdW-DF2, 0.49 (43%) in r²SCAN+rVV10, 0.33 (29%) in optB88-vdW and 0.29 (25%) in RPBE. In rev-vdW-DF2, all of them were too strong. RPBE's error is mostly that of NH₃ and two alkanes, which it binds too weakly or not at all. In rev-vdW-DF2, 7 differences between them of over 0.2 eV (0.61 on average) were 25% off, and 100% had the right sign. So rev-vdW-DF2 missed our pass mark (0.2 eV and 25%, with differences under 50% off and 85% right in sign). Trends between faces are barely tested. No measured case had a halogen, a precursor or a large ligand, or was on Mo or a compound.", "In all 26 whole reactions that were checked against tabulated enthalpies (of metal halides, carbonyls and RuO₄), all four methods put the way from the gaseous precursor to the film too far uphill, by a mean 1.6 to 1.9 eV a molecule (47% to 57% of the mean size). Their spread doesn't show this error, and how it's shared among the steps is unknown.", "That check is of clean faces. Among spectators only two values were checked, water's binding among O on Ru and CO's barrier to burning among O on Rh (with 0.44 of a layer, against the measured 0.5), and the mean absolute error was 0.18 eV (20% of the mean size) in rev-vdW-DF2, 0.33 (37%) in r²SCAN+rVV10, 0.18 (21%) in optB88-vdW and 0.27 (30%) in RPBE. These are too few for a pass.", "A lower arrangement may exist. A fragment that is no step's reactant has seldom had such a start.", "Of 161 random states and tops on covered faces, a search twice as long from another seed found one lower by over 0.1 eV for 29 (18%), by 1.12 eV at most, and only a higher one for 25. It found one for 1 of the 2 that had none.", "In 14 random cases with no spin in the narrower cells, VASP's r²SCAN+rVV10 gave the saddles' heights over their two ends within 0.008 eV of this program's on average (1.0% of their mean size), and 0.04 eV at worst."], "search": "The learned potential PET-MAD relaxed 56 starts, and then 32 changes to the lowest. Some were set aside, as it broke up (2 starts). Another learned potential relaxed the lowest again. DFT relaxed 4 of the proposed structures.", "reaction": "Rh(solid) + 6 CH4(g) → Rh(CH2CHCH2)2* + 7 H2(g)", "its_energy_eV": {"covered": {"rev-vdW-DF2": 4.77, "r²SCAN+rVV10": 5.05, "optB88-vdW": 4.61, "RPBE": 7.46, "range": "2.85 eV, 52% of their mean size (0.44 eV without RPBE)", "signs": "agree"}, "clean": {"rev-vdW-DF2": 4.95, "r²SCAN+rVV10": 5.27, "optB88-vdW": 4.87, "RPBE": 7.11}}, "rise_from_the_clean_face_eV": {"rev-vdW-DF2": -0.18, "r²SCAN+rVV10": -0.22, "optB88-vdW": -0.26, "RPBE": 0.35, "range": "0.61 eV, 242% of their mean size (0.08 eV without RPBE)", "signs": "differ, but only by RPBE's"}, "in_rev-vdW-DF2": {"bonded": "Rh to 4 Rh; C to 1 Rh (×3)", "bonded_on_the_clean_face": "Rh to 3 Rh; C to 1 Rh (×3)", "bonds_to_the_slab_Å": {"Rh1–Rh(s)": [2.47, 2.5, 2.78, 3.13], "C7–Rh(s)": [2.15], "C10–Rh(s)": [2.13], "C13–Rh(s)": [2.24]}, "own_bonds_Å": {"Rh1–C2": 2.13, "Rh1–C5": 2.22, "C2–C5": 1.41, "C5–C7": 1.46, "C10–C13": 1.47, "Rh1–C15": 2.06, "C13–C15": 1.46}, "bader_charge_e": 0.31, "bader_charges_e": {"Rh1": 0.29, "C2": -0.11, "C5": -0.07, "C7": -0.11, "C10": -0.12, "C13": -0.08, "C15": -0.1}, "work_function_eV": {"the_layer_alone": 6.86, "with_it": 5.99}, "wavenumbers_cm-1": "63 78 92 113 129 138 155 162 202 297 315 360 369 411 460 464 540 628 651 657 732 884 898 918 928 948 964 996 1003 1006 1020 1149 1175 1180 1216 1323 1359 1388 1392 1410 1463 2933 2948 2960 2994 3005 3016 3028 3030 3052 3106", "to_the_nearest_spectators_Å": ["H9–O(l) 2.44", "H6–O(l) 2.47", "H14–O(l) 2.50"], "structure_Å": "Rh1 0.00 0.00 1.90; C2 -0.20 -1.02 3.76; H3 0.34 -0.50 4.56; H4 -1.28 -1.15 3.91; C5 0.51 -1.91 2.92; H6 1.60 -1.94 3.00; C7 -0.14 -2.99 2.18; H8 -1.21 -3.10 2.42; H9 0.39 -3.94 2.28; C10 1.11 3.86 2.00; H11 0.85 4.87 2.36; H12 2.09 3.53 2.38; C13 0.03 2.88 2.16; H14 -0.97 3.31 2.22; C15 0.18 1.71 3.03; H16 -0.63 1.62 3.77; H17 1.19 1.60 3.48; Rh(s) -0.01 -2.55 0.08; Rh(s) -1.35 -0.22 -0.16; Rh(s) 1.38 -0.25 -0.17; Rh(s) -0.01 2.09 0.06; Rh(s) 1.33 4.36 -0.06; O(l) 1.25 -6.21 2.51; O(l) 4.02 -1.94 2.51; O(l) -2.44 5.32 2.48"}, "notes": ["Some of the clean face's values are from a cell of another width."], "run_times": ["a search for a fragment's layers with the learned potential PET-MAD (162 atoms): 3,281 s on 16 vCPUs (AMD EPYC).", "anneals by molecular dynamics, and relaxations with a learned potential, and not DFT (118 atoms): 119 s on one shared H100.", "relaxations with a learned potential, and not DFT, 2 runs (118 to 135 atoms): 2 to 5 s each on one shared H100.", "rev-vdW-DF2 relaxation of a slab in our DFT code, 8 runs (118 to 135 atoms): 148 to 1,410 s each on 16 vCPUs (AMD EPYC, Intel Xeon).", "rev-vdW-DF2 single point on a slab in our DFT code, with a search for lower electronic states, 3 runs (118 to 135 atoms): 72 to 1,381 s each on 16 vCPUs (AMD EPYC).", "a search for a fragment's poses with the learned potential PET-MAD (117 atoms): 881 s on 16 vCPUs (Intel Xeon).", "a search for a fragment's poses among spectators with the learned potential PET-MAD (135 atoms): 520 s on 16 vCPUs (AMD EPYC).", "r²SCAN+rVV10 single point on a slab in our DFT code, with a search for lower electronic states, 2 runs (118 to 135 atoms): 439 to 504 s each on 16 vCPUs (AMD EPYC).", "optB88-vdW single point on a slab in our DFT code, with a search for lower electronic states, 2 runs (118 to 135 atoms): 162 to 322 s each on 16 vCPUs (AMD EPYC, Intel Xeon).", "RPBE single point on a slab in our DFT code, with a search for lower electronic states, 2 runs (118 to 135 atoms): 99 to 125 s each on 16 vCPUs (AMD EPYC).", "rev-vdW-DF2 force constants of an adsorbate by finite differences in our DFT code, 3 runs (135 atoms): 1,098 to 1,567 s each on 16 vCPUs (AMD EPYC, Intel Xeon)."]}